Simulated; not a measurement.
{"formula": "C18H8F6N2", "space_group": "P2_1/c", "property": "band gap", "method": {"name": "HSE06, without phonons or spin–orbit coupling, but for the values that name the coupling", "program": "dft", "known_error": ""}, "notes": ["Coordinates of k are in the reciprocal axes of the conventional cell."], "structure": {"cell": {"a": 7.763, "b": 11.68, "c": 8.821, "beta": 117.58}, "sites": [["C", "4e", 0.0882, 0.0205, 0.0587], ["C", "4e", 0.1348, 0.5735, 0.8298], ["C", "4e", 0.1641, 0.0201, 0.2459], ["C", "4e", 0.1928, 0.6767, 0.0947], ["C", "4e", 0.2193, 0.0672, 0.0038], ["C", "4e", 0.2138, 0.5723, 0.0067], ["C", "4e", 0.2738, 0.1132, 0.3421], ["C", "4e", 0.3212, 0.0208, 0.6024], ["C", "4e", 0.3497, 0.1138, 0.5185], ["H", "4e", 0.0554, 0.6479, 0.759], ["H", "4e", 0.2981, 0.1863, 0.2787], ["H", "4e", 0.3812, 0.0207, 0.7404], ["H", "4e", 0.4322, 0.1871, 0.5902], ["N", "4e", 0.3354, 0.1058, 0.9711], ["F", "4e", 0.0221, 0.7309, 1.0007], ["F", "4e", 0.2029, 0.6535, 0.2478], ["F", "4e", 0.3332, 0.7551, 0.1225]], "relaxed_in": "r²SCAN+rVV10", "starting_structure": "a measured one from the Crystallography Open Database"}, "values": {"band_gap_eV": 3.06, "gap_type": "direct", "valence_top_at": "zone-boundary point k = (0, 0.5, 0.5)", "conduction_bottom_at": "zone-boundary point k = (0, 0.5, 0.5)", "least_direct_gap_eV": 3.06, "band_gap_with_spin_orbit_eV": 3.06}, "ground_state": {"method": "r²SCAN+rVV10", "program": "dft", "energy_above_hull_meV_per_atom": 329, "band_gap_eV": 2.39, "magnetic_order": "none"}, "notes_on_the_results": {"notes": ["Spin–orbit coupling doesn't change the gap in r²SCAN on this structure, and so is taken not to change HSE06's.", "The remaining notes are on the crystal's structure and ground state.", "Its volume ends 7% smaller than in the measured structure from which it began. The calculation leaves out thermal and zero-point expansion."]}, "run_times": {"this_property": ["HSE06 single point with band energies (68 atoms, 20 k-points, bands at 6 k-points): 1.7 min on 32 vCPUs (Intel Xeon).", "r²SCAN single point, 2 runs (68 atoms): 15 s (20 k-points) and 15 s (60 k-points) on 16 vCPUs.", "r²SCAN single point with band energies, 3 runs (68 atoms, 20 k-points): from 13 s (bands at 17 k-points) to 73 s (bands at 70 k-points) on 16 vCPUs (Intel Xeon), summing to 2.1 min.", "r²SCAN+SOC single point with band energies (68 atoms, 20 k-points, with a search for the band edges over many further k-points): 43 s on 16 vCPUs (Intel Xeon).", "Together these used 1.8 vCPU-hours.", "Of these, the runs added for a study of the band edges with spin–orbit coupling (methods run: r²SCAN, r²SCAN+SOC) used 54 vCPU-minutes.", "A calculation may also rest on runs that weren't added for it."]}}